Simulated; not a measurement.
{"material": "amorphous Zr₇₀Si₃₀ oxide", "family": "amorphous high-κ oxides", "design": {"base": "Zr", "second": "Si", "second_percent": 30, "third": null, "third_percent": 0, "fourth": null, "fourth_percent": 0, "nitrogen": 0}, "nominal_atomic_percent": {"O": 66.67, "Si": 10.0, "Zr": 23.33}, "method": "One cell of this glass, which learned potentials quenched from the melt and DFT then relaxed. One cell's values scatter about the glass's. Springs kept the hot anions from pairing. So fast a quench leaves more disorder than a real glass has, and the composition may really crystallise or unmix. VASP then calculated the cells in r²SCAN+rVV10 at one k-point, without spin. A cell counts as relaxed if no force is over 0.15 eV/Å. A learned potential proposes how the ions follow a strain or a field, and directions in which it slides are pinned. That can leave one cell's modulus a fifth too high. The moduli are Voigt's averages, an upper bound. Neighbours are counted within 1.32 times the cation's usual distance to its three nearest anions, and their means are over the cations. The mean bond length averages each kind of bond's median. The formation energy is from the elements' crystals and molecules, whose runs had their own cutoff and k-meshes, with no correction. The electrons' responses are plain r²SCAN's. The spectrum is of independent electrons on a finer mesh, with the empty bands raised by HSE06's shift. Tauc's line is fitted where α is 30,000 to 200,000 per cm, and no gap is given where it ends well below the cells' lowest transitions. The index is at 633 nm, from ε∞ in a finite field, with that spectrum's dispersion.", "check_against_measurements": {"summary": "Against measurements on dense films and bulk glasses of oxides and oxynitrides, this method's mean error, and its root-mean-square error in a change, were: density 1% low and 5% (45 cases); Young's modulus 18% low and 21% (29 cases); index 1% high and 3% (34 cases); dielectric constant κ 3% low and 37% (76 cases); Tauc gap 13% low and 23% (31 cases, and 1 with no value). Over amorphous materials of all sorts, they were 1% high and 2% for 50 bond lengths, and 1% high and 13% for 53 coordination numbers. No formation energy or thermal conductivity was compared.", "properties": {"density": {"bar": "met", "least_change_taken_as_resolved": "12%"}, "Young's modulus": {"bar": "missed, with an error in a change of 21% (23% among films), against a bar of 11% and 64% for predicting no change", "least_change_taken_as_resolved": "26%"}, "refractive index": {"bar": "missed, with an error in a change of 4.1% among films, against a bar of 3.5% and 19% for predicting no change", "least_change_taken_as_resolved": "7%"}, "dielectric constant κ": {"bar": "missed, with an error in a change of 37% (45% among films), against a bar of 15% and 90% for predicting no change", "least_change_taken_as_resolved": "57%"}, "Tauc gap": {"bar": "missed, with an error in a change of 23%, against a bar of 9% and 39% for predicting no change", "least_change_taken_as_resolved": "26%"}, "mean bond length": {"bar": "missed, with an error in a change of 2.7% among films, against a bar of 2% and 22% for predicting no change", "least_change_taken_as_resolved": "4%"}, "mean coordination number": {"bar": "missed, with an error in a change of 13% (15% among films), against a bar of 10% and 69% for predicting no change", "least_change_taken_as_resolved": "17%"}}}, "known_limit": "In the comparison with measurements, five of nine films with much La or Zr had a calculated κ of 1.6 to 1.8 times the measured one, though two of LaLuO₃ had a third too little. So a rise in κ that comes from adding either may not be real.", "atoms_in_the_cell": {"O": 66, "Si": 10, "Zr": 23}, "density_g_per_cm3": 4.71, "youngs_modulus_gpa": 118.598, "mean_coordination": 5.818, "mean_bond_length_angstrom": 2.029, "formation_energy_ev_per_atom": -3.425, "bulk_modulus_gpa": 104.339, "shear_modulus_gpa": 45.247, "failures": [], "structure_from_the_learned_potential": {"cubic_cell_side_angstrom": 10.677, "positions_angstrom": {"O": [[6.514, 4.945, 8.306], [9.676, 2.485, 5.149], [10.28, 3.748, 9.446], [3.473, 3.4, 9.965], [9.68, 9.684, 6.506], [5.452, 0.369, 4.026], [3.395, 8.585, 3.106], [0.559, 4.742, 4.456], [6.108, 3.049, 9.925], [2.978, 5.872, 2.849], [5.778, 2.668, 5.904], [5.326, 6.994, 2.848], [5.211, 1.333, 1.196], [8.796, 4.835, 4.174], [4.933, 9.248, 8.578], [0.324, 4.696, 7.231], [8.552, 2.15, 0.444], [5.057, 6.851, 8.905], [7.84, 7.097, 2.387], [10.268, 3.112, 2.69], [4.992, 1.551, 7.962], [1.282, 4.352, 0.58], [0.638, 7.098, 6.734], [4.723, 8.706, 0.642], [6.667, 7.326, 6.881], [6.579, 10.398, 6.907], [8.239, 1.771, 8.214], [6.554, 0.31, 9.726], [3.233, 5.933, 10.442], [0.301, 0.577, 3.23], [9.859, 5.901, 1.491], [6.582, 9.516, 2.385], [1.12, 9.826, 5.192], [3.719, 6.862, 5.147], [0.223, 8.953, 8.959], [2.094, 0.058, 8.131], [8.141, 10.43, 4.537], [2.86, 5.317, 7.532], [6.057, 5.167, 5.289], [6.601, 6.164, 0.144], [6.663, 8.309, 4.573], [2.348, 2.668, 2.623], [7.98, 4.467, 1.247], [0.441, 1.296, 6.602], [5.729, 3.358, 3.396], [8.957, 7.235, 5.119], [8.354, 3.88, 6.864], [2.756, 8.075, 7.989], [7.674, 8.969, 8.633], [8.933, 6.402, 7.759], [7.511, 1.385, 2.658], [1.798, 8.632, 0.277], [2.468, 0.096, 2.403], [0.504, 6.31, 9.312], [0.83, 1.517, 0.787], [1.215, 7.242, 4.229], [3.257, 0.193, 10.574], [8.679, 7.1, 10.446], [4.156, 9.442, 6.009], [10.541, 8.277, 2.351], [4.963, 4.292, 1.22], [3.643, 4.128, 5.02], [10.4, 1.051, 9.1], [1.718, 2.699, 8.13], [9.9, 9.892, 0.302], [2.997, 1.434, 6.017]], "Si": [[6.958, 0.13, 3.44], [8.094, 6.123, 1.041], [5.245, 3.828, 4.848], [10.543, 6.17, 7.811], [6.605, 7.955, 3.031], [6.359, 9.955, 8.497], [9.986, 3.702, 4.151], [1.411, 1.394, 2.294], [3.847, 7.065, 3.497], [1.949, 1.4, 7.209]], "Zr": [[9.963, 3.674, 0.792], [4.538, 1.623, 9.894], [1.766, 4.501, 9.176], [10.549, 7.913, 0.198], [1.04, 9.028, 7.183], [7.841, 5.592, 5.935], [10.088, 0.464, 5.038], [1.147, 10.638, 10.09], [4.336, 10.244, 1.741], [6.583, 2.886, 1.641], [10.13, 6.584, 3.575], [6.685, 2.968, 7.818], [3.548, 7.956, 9.941], [1.419, 9.128, 3.363], [10.007, 2.766, 7.711], [2.218, 5.399, 5.656], [5.074, 4.965, 9.969], [4.816, 0.64, 5.973], [4.476, 7.77, 6.93], [8.673, 0.577, 10.01], [2.988, 4.302, 1.639], [7.224, 6.918, 8.925], [7.899, 8.87, 6.095]]}}, "structure_relaxed_by_dft": {"cubic_cell_side_angstrom": 10.659, "positions_angstrom": {"O": [[6.533, 4.967, 8.313], [9.547, 2.463, 5.122], [10.283, 3.71, 9.448], [3.469, 3.423, 10.074], [9.681, 9.718, 6.522], [5.45, 0.369, 3.999], [3.386, 8.584, 3.095], [0.54, 4.708, 4.485], [6.08, 3.061, 9.902], [2.942, 5.877, 2.809], [5.764, 2.676, 5.895], [5.308, 6.961, 2.848], [5.157, 1.354, 1.202], [8.765, 4.854, 4.186], [4.903, 9.251, 8.539], [0.34, 4.629, 7.248], [8.53, 2.15, 0.422], [5.071, 6.86, 8.884], [7.838, 7.07, 2.421], [10.226, 3.099, 2.696], [4.966, 1.553, 7.948], [1.286, 4.354, 0.612], [0.652, 7.018, 6.705], [4.719, 8.699, 0.622], [6.691, 7.34, 6.894], [6.567, 10.397, 6.899], [8.179, 1.761, 8.202], [6.494, 0.334, 9.738], [3.232, 5.94, 10.403], [0.277, 0.572, 3.214], [9.845, 5.876, 1.5], [6.578, 9.472, 2.386], [1.118, 9.827, 5.183], [3.695, 6.839, 5.128], [0.264, 8.897, 8.925], [2.057, 0.01, 8.046], [8.129, 10.393, 4.524], [2.882, 5.214, 7.519], [6.025, 5.188, 5.311], [6.584, 6.203, 0.174], [6.621, 8.271, 4.601], [2.317, 2.654, 2.65], [7.966, 4.464, 1.211], [0.482, 1.438, 6.533], [5.8, 3.358, 3.399], [8.956, 7.258, 5.135], [8.336, 3.893, 6.873], [2.778, 8.005, 7.918], [7.655, 9.0, 8.667], [8.935, 6.384, 7.761], [7.515, 1.351, 2.605], [1.814, 8.631, 0.281], [2.441, 0.095, 2.362], [0.521, 6.272, 9.304], [0.805, 1.52, 0.763], [1.203, 7.253, 4.211], [3.234, 0.185, 10.521], [8.681, 7.086, 10.438], [4.135, 9.432, 5.966], [10.509, 8.267, 2.327], [4.996, 4.322, 1.252], [3.645, 4.118, 4.945], [10.351, 1.017, 9.037], [1.817, 2.603, 8.253], [9.889, 9.862, 0.266], [3.02, 1.463, 6.0]], "Si": [[6.956, 0.119, 3.417], [8.085, 6.121, 1.054], [5.255, 3.835, 4.826], [10.54, 6.115, 7.807], [6.584, 7.921, 3.05], [6.326, 9.97, 8.493], [9.931, 3.691, 4.158], [1.382, 1.391, 2.275], [3.818, 7.052, 3.478], [1.97, 1.405, 7.195]], "Zr": [[9.954, 3.675, 0.802], [4.504, 1.635, 9.879], [1.786, 4.461, 9.198], [10.563, 7.886, 0.185], [1.067, 8.956, 7.128], [7.82, 5.607, 5.946], [10.076, 0.488, 5.038], [1.138, 10.62, 10.031], [4.321, 10.222, 1.735], [6.583, 2.879, 1.612], [10.1, 6.585, 3.571], [6.654, 2.988, 7.806], [3.545, 7.955, 9.889], [1.403, 9.125, 3.335], [9.955, 2.745, 7.718], [2.214, 5.351, 5.658], [5.078, 4.99, 9.979], [4.819, 0.643, 5.951], [4.514, 7.763, 6.869], [8.631, 0.556, 9.996], [3.002, 4.263, 1.65], [7.226, 6.93, 8.938], [7.91, 8.88, 6.086]]}}, "run_times": ["melt and quench on the learned potential PET-MAD-S 1.6 (with VASP's single points, to correct its pressure), 6 runs (99 to 102 atoms): 3,998 to 4,612 s each on 4 vCPUs (AMD EPYC).", "r²SCAN+rVV10 relaxation in VASP, 6 runs (99 to 102 atoms): 288 to 1,504 s each on 16 vCPUs (AMD EPYC, Intel Xeon).", "r²SCAN response to a field in VASP, 4 runs (99 to 102 atoms): 1,704 to 2,581 s each on 16 vCPUs (AMD EPYC).", "r²SCAN+rVV10 force constants in VASP, 4 runs (99 to 102 atoms): 571 to 678 s each on 16 vCPUs (AMD EPYC).", "r²SCAN+rVV10 elastic constants in VASP, 6 runs (99 to 102 atoms): 639 to 1,231 s each on 16 vCPUs (AMD EPYC, Intel Xeon).", "HSE06 levels in VASP, 4 runs (99 to 102 atoms): 125 to 313 s each on 16 vCPUs (AMD EPYC, Intel Xeon).", "r²SCAN optical spectrum in VASP, 4 runs (99 to 102 atoms): 603 to 833 s each on 16 vCPUs (AMD EPYC)."]}